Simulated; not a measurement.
{"formula": "GaAl3O6", "space_group": "R-3", "property": "point defect", "of": {"defect": "Ga on Al's site", "site": ["Al", "6c", 0, 0, 0.4272]}, "method": {"name": "r²SCAN supercell at one k-point, searched from several starting structures in PBEsol, corrected for its size, and set against HSE06's band edges", "program": "VASP 6.6.1, with our DFT code for the band edges and the permittivity, and pydefect 0.10.1 for the correction", "known_error": "This sort of defect wasn't checked systematically, but donors' levels deeper than 0.1 eV were 0.4 eV from measured ones on average, and anion vacancies' 0.6 eV; formation energies were 0.5 eV off for Schottky and Frenkel pairs, nearly all in halides, and a like calculation of neutral oxygen vacancies was 0.8 eV off."}, "notes": ["O₂ is taken as no richer than at 1000 K and 1 bar, and all else is at 0 K.", "An electron that might trap itself beside it wasn't sought. Only the nearest neighbours are listed, so longer bonds may be left out. HSE06 often makes so wide a gap too narrow, by a few tenths of an eV or, in the widest, by over 2 eV, so levels may lie further from one edge or both than is given, and one just inside the true gap may be missed. The edges' error also passes into the formation energies of charged states, and of those with a shallow or localised carrier.", "The remaining notes are on the crystal's structure and ground state.", "The gap in r²SCAN is typically 20 to 30% too narrow, by our tests."], "caution": "Some of these results are doubtful; see the notes after them.", "values": {"host_band_gap_eV": 6.88, "stable_charges": [0], "transition_levels": [], "formation_energy_with_fermi_level_at_valence_band_top_eV": {"0": 0.14, "-2": 14.84}, "formation_energy_with_fermi_level_in_mid_gap_eV": 0.14, "growth_for_these_energies": {"favours_the_defect": "most", "chemical_potentials_from_elements_at_0_K_eV": {"Ga": -3.57, "Al": -6.62}, "in_equilibrium_with": ["the phases into which the crystal would decompose, in its place", "solid Ga₂O₃ from the Materials Project"]}}, "structure": {"cell": {"a": 4.816, "c": 26.233}, "sites": [["Ga", "6c", 0, 0, 0.0722], ["Al", "6c", 0, 0, 0.1751], ["Al", "6c", 0, 0, 0.3246], ["Al", "6c", 0, 0, 0.4272], ["O", "18f", 0.0011, 0.3114, 0.1259], ["O", "18f", 0.0115, 0.7051, 0.3746]], "relaxed_in": "r²SCAN", "starting_structure": "an ordered model of a disordered alloy, made by putting other elements into a structure from the Materials Project or the Crystallography Open Database and relaxing it with the learned potential PET-OMat"}, "ground_state": {"method": "r²SCAN", "program": "our DFT code", "energy_above_hull_meV_per_atom": 13, "magnetic_order": "none"}, "notes_on_the_results": {"notes": ["Charges from +2 to −2 were calculated, in a supercell of 80 atoms whose images lie 9.6 Å apart. There, at one mean-value k-point, away from Γ, VASP relaxed 17 defect structures with PBEsol, and then, with r²SCAN, the best at each charge that the defect held. A relaxation stops, often at its first step in the second functional, once it is predicted to gain under 4 meV more in the first or 8 meV in the second, and that gain is counted. One that runs out of steps may have up to 50 meV left. The size correction (after Kumagai and Oba) uses a static permittivity of 10.0 to 12.8 by axis. Of three sites it is on the one that is lowest at a charge of 0, by 0.05 and 0.19 eV in PBEsol. Its other charges were started only there, and on another site its levels may differ.", "Aligned by the mean electrostatic potential, HSE06's valence-band top lies 0.87 eV below r²SCAN's, and its conduction-band bottom 0.18 eV above r²SCAN's, whose gap is 5.83 eV with the supercell's settings. Unless it is said below, a deep level stays put while those edges move, so its depth changes by that edge's shift.", "No negative state was found to be stable in the gap (though the crossing (0/−2) lies only 0.47 eV inside the conduction band).", "At a charge of 0, it has 6 O at 1.90 to 2.08 Å, where Al had 6 O at 1.86 to 2.00 Å. At a charge of +1 the defect has the localised hole. It is shared by two O, which close from 2.70 to 2.39 Å and hold 44% and 39% of its orbital.", "These energies put the crystal 13 meV per atom above its competing phases of other formulas, which is within the functional's error, so it is taken as level with them, which narrows the chemical potentials' range or fixes them.", "The following capture's numbers are only for information, and aren't settled, since the energy of one of its two charges isn't. At a charge of +1 the defect can capture an electron from the conduction-band bottom, which frees 6.05 eV. The atoms then move, by 2.0 amu^½ Å in mass-weighted distance, and give 1.48 eV to phonons, so the emission peaks at 4.57 eV. Of that relaxation, 0.42 eV is the correction for the cell's size, mostly for the ions' polarisation beyond it. The motion and its forces are only those within the cell. By the forces that set off that motion, the phonons' mean energy is 66 meV, and so the Huang–Rhys factor is 22. That makes the band 0.74 eV wide at half its height in the cold, and 0.80 eV at 300 K. The two states' parabolas cross 3.5 eV up, which is the classical barrier to capture without light. Any error in HSE06's gap passes into these energies.", "A hole traps itself beside it by 0.83 eV, and in the perfect crystal by 0.88 eV, so the defect hardly binds it, and the energy and levels at a charge of +1 aren't counted.", "These numbers aren't settled, and are only for information. With the Fermi level at the valence-band top, the formation energy came out at 1.56 eV at a charge of +2 and −0.68 eV at +1. A localised carrier's energy is from an orbital of the distorted cell without it, and moves with its band edge from r²SCAN to HSE06. Counted from the valence-band top, the runs put the level (+1/0) at 0.83 eV."]}, "run_times": {"this_property": ["Our DFT code, r²SCAN single point (20 atoms, 50 k-points): 4 s on 4 vCPUs (AMD EPYC 9R45).", "Our DFT code, HSE06 single point with band energies (20 atoms, 32 k-points, bands at 1 k-point): 32 s on 16 vCPUs (AMD EPYC).", "Our DFT code, r²SCAN single point with band energies (20 atoms, 108 k-points, bands at 4 k-points): 10 s on 4 vCPUs (AMD EPYC).", "Our DFT code, r²SCAN DFPT Γ-point phonons, permittivity and Born charges with their ground state (20 atoms, 50 k-points, 50-point k-mesh for the density and further k-points of its own for the field's response): 23 s on 16 vCPUs (AMD EPYC).", "pydefect, finite-size charge corrections, 21 runs: 2 to 3 s each on 4 vCPUs, summing to 44 s.", "Its runs, timed or not, include those on the perfect crystal, and any on an element, but not those behind its hull of competing phases."]}}